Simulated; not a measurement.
{"formula": "Ba2NiH4", "space_group": "C2/c", "property": "electric field gradients and quadrupole couplings", "method": {"name": "r²SCAN", "program": "our DFT code", "known_error": "In our tests on 74 crystals, 83 quadrupole couplings of various elements lay typically 10% from the measured ones, and within 25% four times in five, though small ones can be far off."}, "notes": ["The gradients are for atoms at rest. Vzz is the tensor's principal value of largest size. A coupling is the size of eQVzz/h, for the isotope's tabulated quadrupole moment Q (Stone, IAEA, INDC(NDS)-0833, 2021). A site's number counts its element's sites in the structure's order.", "The gradient at Ni is less sure than the known error says. In our repeats of gradients over 0.3 × 10²¹ V/m² that passed our other checks, our DFT code's and VASP's sizes differed by over a quarter at 17 of 48 sites of Ni and 12 of 44 of Ir, against 4% of all others.", "Our tests had no ²H."], "structure": {"cell": {"a": 16.724, "b": 7.829, "c": 8.034, "beta": 109.34}, "sites": [["Ba", "4e", 0, 0.0036, 0.25], ["Ba", "4e", 0, 0.4896, 0.25], ["Ba", "8f", 0.245, 0.4996, 0.4226], ["Ni", "8f", 0.1163, 0.2687, 0.5821], ["H", "8f", 0.0146, 0.2427, 0.5227], ["H", "8f", 0.1296, 0.4747, 0.5977], ["H", "8f", 0.1342, 0.2324, 0.4002], ["H", "8f", 0.1643, 0.178, 0.7667]], "relaxed_in": "r²SCAN", "starting_structure": "a guess, made by putting other elements into another crystal's structure, and relaxing or resizing it with learned potentials"}, "values": {"sites": {"Ba1": {"Vzz_1e21_V_per_m2": 4.03, "asymmetry": 0.47, "Vzz_axis": "at 82° to the line to its nearest atom, an H", "isotope": "137Ba", "quadrupole_coupling_size_MHz": 23.0, "highest_NQR_line_MHz": 11.9}, "Ba2": {"Vzz_1e21_V_per_m2": -7.93, "asymmetry": 0.15, "Vzz_axis": "at 41° to the line to its nearest atom, an H", "isotope": "137Ba", "quadrupole_coupling_size_MHz": 45.3, "highest_NQR_line_MHz": 22.7}, "Ba3": {"Vzz_1e21_V_per_m2": -9.99, "asymmetry": 0.55, "Vzz_axis": "towards a neighbouring H", "isotope": "137Ba", "quadrupole_coupling_size_MHz": 57.0, "highest_NQR_line_MHz": 29.9}, "Ni": {"Vzz_1e21_V_per_m2": -2.19, "asymmetry": 0.17, "isotope": "61Ni", "quadrupole_coupling_size_MHz": 8.56, "highest_NQR_line_MHz": 4.3}, "H1": {"Vzz_1e21_V_per_m2": 0.6, "asymmetry": 0.05, "isotope": "2H", "quadrupole_coupling_size_MHz": 0.041, "highest_NQR_line_MHz": 0.032}, "H2": {"Vzz_1e21_V_per_m2": 0.57, "asymmetry": 0.08, "isotope": "2H", "quadrupole_coupling_size_MHz": 0.039, "highest_NQR_line_MHz": 0.03}, "H3": {"Vzz_1e21_V_per_m2": 0.61, "asymmetry": 0.03, "isotope": "2H", "quadrupole_coupling_size_MHz": 0.042, "highest_NQR_line_MHz": 0.032}, "H4": {"Vzz_1e21_V_per_m2": 0.84, "asymmetry": 0.05, "isotope": "2H", "quadrupole_coupling_size_MHz": 0.058, "highest_NQR_line_MHz": 0.044}}}, "ground_state": {"method": "r²SCAN", "program": "our DFT code", "energy_above_hull_meV_per_atom": 39, "magnetic_order": "none"}, "notes_on_the_results": {"notes": ["The remaining notes are on the crystal's structure and ground state.", "At its size, the gap in r²SCAN is typically 20 to 40% too narrow, by our tests, and can be under half the real one."]}, "run_times": {"this_property": ["Our DFT code, r²SCAN single point with electric field gradients (28 atoms, 100 k-points): 18 s on 16 vCPUs (Intel Xeon)."]}}